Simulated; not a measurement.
{"formula": "Ba3Pt2O9", "space_group": "R-3c", "property": "relaxed structure and formation energy", "method": {"name": "r²SCAN", "program": "our DFT code", "known_error": "On oxides and halides in our tests, it missed measured formation enthalpies by 0.07 eV per atom and volumes by 1% on average. Its competing phases and elements may have used any of our builds. Put on one zero, their energies agreed within 0.13 meV per atom in nine of ten, but about one magnetic run in fifty ended in another state."}, "notes": ["A learned potential took the relaxation's first steps, and DFT finished it. No distortion of lower symmetry was looked for, except any that an order of spins or orbitals brings, so the crystal may be unstable against one.", "The values with spin–orbit coupling rest on a further run, with no atom moved and the spins started along c. All the others leave it out. In our tests on six compounds, our DFT code and VASP differed by 0.01 eV per atom on average in the coupling's effect on the formation energy.", "The hull is built from a list of measured and predicted phases of these elements, in the same method. Most of those were relaxed by a learned potential and then loosely by DFT, which in a few left the potential's cell as it was.", "In our tests the cohesive energies of 22 transition metals missed by 0.4 eV per atom on average, and a compound carries its elements' errors in proportion.", "A label such as O1 counts that element's sites, in the structure's order.", "The formation energy is relative to bcc Ba, fcc Pt and O₂ molecules.", "Our list of phases has no other structure of this formula, so none was compared.", "Without a U, r²SCAN can turn an insulating oxide or halide with moments into a metal.", "The magnetic orders were compared without spin–orbit coupling, which is strong on Pt, and can change which is lowest.", "r²SCAN can give a metal moments that are too large, or that the real one lacks, and can choose the wrong order."], "caution": "Some of these results are doubtful; see the notes after them.", "structure": {"cell": {"a": 10.061, "c": 13.856}, "sites": [["Ba", "18e", 0.3379, 0, 0.25], ["Pt", "12c", 0, 0, 0.1506], ["O", "18e", 0.8494, 0, 0.25], ["O", "36f", 0.0019, 0.1648, 0.4173]], "relaxed_in": "r²SCAN", "before_relaxation": {"source": "a calculated one from the Alexandria database", "space_group": "R-3c", "cell": {"a": 10.19, "c": 14.131}, "sites": [["Ba", "18e", 0.3383, 0, 0.25], ["Pt", "12c", 0, 0, 0.1511], ["O", "18e", 0.8496, 0, 0.25], ["O", "36f", 0.0019, 0.1654, 0.4168]]}}, "values": {"formation_energy_eV_per_atom": -1.622, "energy_above_hull_meV_per_atom": 68, "cohesive_energy_eV_per_atom": 4.7, "band_gap_eV": 0.0, "states_at_fermi_level_per_eV_per_atom": 0.29, "unenhanced_sommerfeld_coefficient_mJ_per_K2_per_mol_of_atoms": 0.69, "density_g_per_cm3": 7.76, "volume_Å3_per_atom": 14.46, "magnetic_order": "ferromagnetic", "kind_of_order_is_decided_in_this_method": true, "net_moment_μB_per_formula_unit": 4.0, "formation_energy_with_spin_orbit_eV_per_atom": -1.64, "band_gap_with_spin_orbit_eV": 0.0, "states_at_fermi_level_with_spin_orbit_per_eV_per_atom": 0.46, "dimensions_of_bonding": 3, "is_polar": false, "nearest_neighbours_Å": {"Pt–O": 1.9, "Ba–O": 2.85}, "neighbours": {"Ba": "12 O at 2.85 to 2.95 Å [BaO₁₂ anticuboctahedron]", "Pt": "6 O (3 at 1.90 and 3 at 2.05 Å) [PtO₆ octahedron, angles 80 to 98°]", "O1": "2 Pt at 2.05 Å (85° apart) and 4 Ba (2 at 2.94 and 2 at 2.95 Å)", "O2": "1 Pt at 1.90 Å and 4 Ba at 2.85 to 2.91 Å"}, "shortest_distances_of_other_pairs_Å": {"Pt–Pt": 2.75, "Ba–Pt": 3.46}, "lowest_mixture_of_other_formulas": [{"formula": "BaPtO3", "space_group": "P6_3cm", "share_of_atoms": 0.714, "formation_energy_eV_per_atom": -1.738, "structure_is_by_analogy": true}, {"formula": "BaO2", "space_group": "I4/mmm", "share_of_atoms": 0.214, "formation_energy_eV_per_atom": -2.087, "structure_is_from": "the Materials Project"}, {"formula": "O2", "space_group": "C2/m", "share_of_atoms": 0.071, "formation_energy_eV_per_atom": -0.028, "structure_is_from": "the Materials Project"}], "energy_above_that_mixture_meV_per_atom": 68}, "notes_on_the_results": {"notes": ["The states at the Fermi level are averaged over about 0.1 eV. Its bands overlap so little that this average may be what gives it most of them, so they and the Sommerfeld coefficient are only rough.", "Through its 12 O, Ba shares faces with 8 Ba and 4 Pt, and corners with 6 Ba and 4 Pt. Through its 6 O, Pt shares faces with 6 Ba and 1 Pt, and corners with 6 Ba.", "It has no gap, as the valence and conduction bands overlap, by at least 0.05 eV.", "With spin–orbit coupling it has no gap, as the valence and conduction bands, of both spins together, overlap by at least 0.03 eV. Without it there is none, as they overlap by at least 0.05 eV. The two overlaps come from different k-points, so a change in them needn't all be the coupling's.", "By the formula's charges, its Pt has four 5d electrons, and in an octahedron spin–orbit coupling usually leaves such an ion with no moment (J = 0). So the real crystal may well have no moments on Pt, and no order of them. In our tests K₂OsBr₆ and Ba₂YIrO₆ kept their moments even with the coupling, though both are really non-magnetic (Warzanowski et al., doi:10.1103/PhysRevB.108.125120, 2023; and Hammerath et al., arXiv:1707.06027, 2017)."]}, "run_times": {"relaxation_and_ground_state": ["The learned potential PET-MAD, first guess at the structure, which DFT may not use (28 atoms): 13 s on 4 vCPUs (AMD EPYC).", "Our DFT code, r²SCAN single point, 2 runs (28 atoms): 17 s (80 k-points, light settings) and 22 s (3×3×3 k-mesh, spin-polarised) on 4 vCPUs (AMD EPYC).", "Our DFT code, r²SCAN single point, 22 runs (spin-polarised): from 10 s (28 atoms, 80 k-points, light settings) to 1.9 min (56 atoms, 128 k-points) on 16 vCPUs (AMD EPYC), summing to 13 min.", "Our DFT code, r²SCAN relaxation, 3 runs (spin-polarised): from 28 s (28 atoms, 108 k-points, 6 steps) to 3.8 min (56 atoms, 50 k-points, 8 steps) on 16 vCPUs, summing to 5.6 min.", "Our DFT code, r²SCAN single point with band energies, 5 runs (28 atoms, 256 k-points, spin-polarised): from 30 s (bands at 15 k-points) to 60 s (bands at 81 k-points) on 16 vCPUs (AMD EPYC), summing to 3.8 min.", "Our DFT code, r²SCAN single point with density of states (28 atoms, 54 k-points, 432-point k-mesh for the density of states, spin-polarised): 36 s on 16 vCPUs (AMD EPYC).", "Our DFT code, r²SCAN+SOC single point with density of states (28 atoms, 54 k-points, 432-point k-mesh for the density of states): 1.7 min on 16 vCPUs (AMD EPYC).", "Our DFT code, r²SCAN+SOC single point with band energies (28 atoms, 54 k-points, bands at 16 k-points): 49 s on 16 vCPUs (AMD EPYC).", "Together these used 7.0 vCPU-hours."]}}